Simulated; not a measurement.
{"formula": "La3Ir2Ga3", "space_group": "C2/m", "property": "Bader charges", "method": {"name": "r²SCAN, with Bader's analysis of the density", "program": "our DFT code", "known_error": "In our tests on over 100 crystals, our DFT code's and VASP's mean charges of an element differed by 0.01 e in the median, and by about 0.3 e at most, in perchlorates, where our DFT code's match a calculation with all the electrons."}, "notes": ["Sites are numbered by element in the order of the structure's list, and are given only where an element's atoms differ by 0.05 e or more.", "A Bader charge is not an oxidation state: in a salt it's usually smaller, and in an alloy it also counts how the atoms share the space.", "Our own script averages the atoms' charges, and gives any maximum of the density on a bond between two like atoms of a non-metal or metalloid to those atoms.", "Electrons between the atoms, as in an electride, count as an atom's unless the density has a maximum there.", "The values leave out spin–orbit coupling."], "structure": {"cell": {"a": 16.337, "b": 4.509, "c": 5.317, "beta": 101.31}, "sites": [["La", "2a", 0, 0, 0], ["La", "4i", 0.1607, 0, 0.5727], ["Ir", "4i", 0.209, 0, 0.0969], ["Ga", "2d", 0, 0.5, 0.5], ["Ga", "4i", 0.3563, 0, 0.9411]], "relaxed_in": "r²SCAN", "starting_structure": "a calculated one from the Alexandria database"}, "values": {"mean_charges_e": {"La": 1.4, "Ir": -1.39, "Ga": -0.47}, "charges_of_unlike_sites_e": {"Ga1": -1.2, "Ga2": -0.1}, "mean_basin_volumes_Å3": {"La": 23.3, "Ir": 24.3, "Ga": 24.5}}, "ground_state": {"method": "r²SCAN", "program": "our DFT code", "energy_above_hull_meV_per_atom": 73, "magnetic_order": "none"}, "notes_on_the_results": {"notes": ["The remaining notes are on the crystal's structure and ground state.", "Another structure of this formula, one from Alexandria in space group Cmcm, lies 38 meV per atom below the crystal."]}, "run_times": {"this_property": ["Our DFT code, r²SCAN single point with Bader charges (8 atoms, 540 k-points): 31 s on 16 vCPUs (Intel Xeon)."]}}